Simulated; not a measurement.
{"formula": "CoTi4S8", "space_group": "C2/m", "property": "magnetocrystalline anisotropy and orbital moments", "method": {"name": "r²SCAN with spin–orbit coupling, in the projected form, by second variation, summed by tetrahedra", "program": "dft", "known_error": "On 20 ferromagnetic metals in our tests, given their measured structures and orders, it had the measured easy direction for 16 and the anisotropy constant within a factor of two for 10, but another order can reverse its sign. r²SCAN has no unique form for spins that can tilt. On 60 random magnets with small cells, in the DFT code but with smearing, older PAW data and coarser k-meshes, the spin–orbit part in its multicollinear form, which we trust less, differed from the projected form's by a median of 21%, and had the other sign for 6. In the projected form, second variation came within 10% of self-consistent runs for 56 of the 58 of those that had both."}, "notes": ["The anisotropy is for 0 K, and includes the dipolar energy. We haven't tested the orbital moments against measurements.", "An element's sites are numbered as they come in the structure.", "The remaining notes are on the crystal's structure and ground state.", "Without a U, r²SCAN can turn an insulating sulfide or selenide with moments into a metal, as r²SCAN did GaV₄S₈ in our tests, though most such metals had no gap in HSE06 either.", "r²SCAN can give a metal moments that are too large, or that the real one lacks, and can choose the wrong order."], "caution": "The crystal's structure or ground state is in some doubt; see the notes after the results.", "values": {"anisotropy_constant_MJ_per_m3": 0.11, "anisotropy_energy_meV_per_magnetic_atom": 0.15, "easy_axis": "[1 0 0.13]", "hard_axis": "b", "direction_is_clear_of_the_k_point_error": true, "spin_magnetisation_T": 0.07, "orbital_moments_μB": {"spins along [1 0 0.13]": {"Co": 0.08, "Ti1": -0.003, "Ti2": -0.003}, "spins along [0.46 0 1]": {"Co": 0.071, "Ti1": -0.002, "Ti2": -0.004}}}, "structure": {"cell": {"a": 11.38, "b": 6.829, "c": 8.179, "beta": 133.77}, "sites": [["Co", "2a", 0, 0, 0], ["Ti", "4h", 0, 0.258, 0.5], ["Ti", "4i", 0.2565, 0, 0.0051], ["S", "4i", 0.0359, 0, 0.329], ["S", "4i", 0.4562, 0, 0.666], ["S", "8j", 0.2067, 0.2465, 0.1669]], "relaxed_in": "r²SCAN", "starting_structure": "a calculated one from the Materials Project"}, "ground_state": {"method": "r²SCAN", "program": "dft", "energy_above_hull_meV_per_atom": 0, "magnetic_order": "ferromagnetic", "kind_of_order_is_decided_in_this_method": false}, "notes_on_the_results": {"notes": ["Spin–orbit coupling is added to the collinear state by second variation. In r²SCAN the spin moments within atomic spheres are Co 1.83, Ti1 −0.09, Ti2 −0.11 μB.", "The easiest direction is [1 0 0.13]. Spins along [0.46 0 1] cost 0.151 meV per magnetic atom more, and along b, the hardest, 0.175. The barrier between the first two is K = 0.106 MJ/m³, to within about 0.001 from the k-points and how they are summed.", "In meV per magnetic atom, the energy along [0.46 0 1] less that along [1 0 0.13] is made of +0.155 from spin–orbit coupling in second variation with smearing, +0.001 from removing the smearing and −0.004 from the dipolar fields between the atoms (without a sample's shape). Half the change in each element's spin–orbit energy is Co +0.175, Ti +0.010, S −0.032. That splits what two elements cause together equally between them, and would add up to the first part if second order were exact.", "Orbital moments are means over a site's atoms, projected on orthogonalised (Löwdin) atomic orbitals, in second variation, and positive where parallel to the atom's spin.", "The anisotropy field 2|K|/M would be 3.67 T and the hardness 5.03, but no field, magnetic hardness or energy product is given as a value where μ₀M is under 0.2 T.", "The dipolar part is summed over the spin density of the run without spin–orbit coupling. It leaves out each atom's field on itself, taking an atom to be all the points that lie nearest to it. With touching spheres as the atoms, it would be −0.005 meV per magnetic atom, in place of −0.004.", "In its projected form, r²SCAN sees the spin density only along the direction that is being tested, so a tilt of the spins away from that direction has no exchange field.", "The finest k-mesh has 1,440 points. The directions' energies are summed on it by tetrahedra, which have no smearing but converge more slowly with the k-mesh. The density, the spin and orbital moments and the elements' shares have a Gaussian smearing of 0.1 eV. The PAW data and the cutoff, of 561 eV, are the defaults of the DFT code.", "The remaining notes are on the crystal's structure and ground state.", "The magnetic order is undecided, since the lowest states are too close to rank with confidence."]}, "run_times": {"this_property": ["r²SCAN single point (13 atoms, 180 k-points, spin-polarised): 62 s on 8 vCPUs (Intel Xeon).", "NumPy and SciPy, dipolar sum over the spin density: 10 s on 8 vCPUs (Intel Xeon).", "r²SCAN single point with force-theorem magnetic anisotropy, continued from the converged state (13 atoms, 180 k-points, 1,440-point k-mesh for the non-self-consistent bands, spin-polarised): 5.6 min on 8 vCPUs (Intel Xeon).", "Together these used 55 vCPU-minutes."]}}